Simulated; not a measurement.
{"formula": "Er2FeSi2", "space_group": "C2/m", "property": "magnetic ordering temperature, exchange couplings and magnons", "method": {"name": "r²SCAN linear response, with a classical Monte Carlo", "program": "Our DFT code and UppASD 6.0.2"}, "notes": ["The spins are turned slightly, with all the electrons free to relax, and the energy is mapped on E = −Σ J e·e over pairs of unit vectors, so a positive J favours parallel spins.", "The model leaves out anisotropy, which can hold a collinear order against a small gain.", "The Curie–Weiss temperature is much rougher than an ordering temperature, and can have the wrong sign where couplings compete.", "A coupling's neighbours are the number of such pairs that an atom of its first site has, on average.", "The remaining notes are on the crystal's structure and ground state.", "Er is calculated as trivalent, with its 4f electrons held in the core, so their moment and levels are left out. Its PAW file is pslibrary's, regenerated with an added f projector that was set by agreement with VASP.", "r²SCAN puts the magnetic metals Cr, Fe and Co too low in energy beside many of their compounds, so one that has been made can seem unstable, most of all where that element is among its competing phases.", "r²SCAN can give a metal moments that are too large, or that the real one lacks, and can choose the wrong order."], "caution": "Some of these results are doubtful; see the notes after them.", "structure": {"cell": {"a": 10.373, "b": 4.137, "c": 9.915, "beta": 118.42}, "sites": [["Er", "4i", -0.0023, 0, 0.1723], ["Er", "4i", 0.1884, 0, 0.6077], ["Fe", "4i", 0.2734, 0, 0.1329], ["Si", "4i", 0.3523, 0, 0.9365], ["Si", "4i", 0.4933, 0, 0.621]], "relaxed_in": "r²SCAN", "starting_structure": "a measured one from the Crystallography Open Database"}, "values": {"neel_temperature_without_4f_moments_K": null, "mean_field_temperature_without_4f_moments_K": null, "curie_weiss_temperature_without_4f_moments_K": -260, "model_keeps_the_order": false, "magnon_bandwidth_meV": null, "mean_spins_by_hirshfeld_partitioning_μB": {"Fe": 2.23}, "chief_couplings": [{"pair": "Fe–Fe", "distance_Å": 3.2, "neighbours": 1, "spins": "opposed", "J_meV": -40.9}, {"pair": "Fe–Fe", "distance_Å": 3.2, "neighbours": 1, "spins": "parallel", "J_meV": 22.4}, {"pair": "Fe–Fe", "distance_Å": 4.14, "neighbours": 2, "spins": "opposed", "J_meV": -29.0}, {"pair": "Fe–Fe", "distance_Å": 5.58, "neighbours": 2, "spins": "parallel", "J_meV": 10.0}, {"pair": "Fe–Fe", "distance_Å": 5.58, "neighbours": 2, "spins": "opposed", "J_meV": 6.6}, {"pair": "Fe–Fe", "distance_Å": 6.39, "neighbours": 1, "spins": "opposed", "J_meV": -7.2}, {"pair": "Fe–Fe", "distance_Å": 6.48, "neighbours": 2, "spins": "opposed", "J_meV": -10.4}, {"pair": "Fe–Fe", "distance_Å": 6.52, "neighbours": 1, "spins": "opposed", "J_meV": -8.3}, {"pair": "Fe–Fe", "distance_Å": 6.67, "neighbours": 1, "spins": "opposed", "J_meV": -5.7}, {"pair": "Fe–Fe", "distance_Å": 6.67, "neighbours": 1, "spins": "parallel", "J_meV": -3.2}]}, "ground_state": {"method": "r²SCAN", "program": "our DFT code", "energy_above_hull_meV_per_atom": 2, "magnetic_order_without_4f_moments": "antiferromagnetic"}, "notes_on_the_results": {"notes": ["In this calculation it is a metal. The spins of Fe are given the atoms' own moments, by Hirshfeld's partitioning, since our DFT code's figure for the moment that turns with each is much smaller, or of the other sign. The magnons depend on that choice, and are rough. The 4f spins of Er are left out, since those electrons are held in the core. So these results are for the other spins alone. In the real crystal the 4f spins couple to those, which can change the order, its temperature and its magnons, most where the other spins' own couplings are weak.", "All of one atom's couplings add up to: Fe +170 meV. In such a sum each counts as positive where it favours this order. The model fades them out between 12 and 24 Å, and each sum is of the faded ones, though the chief couplings are given whole. Pairs that the crystal's symmetry relates have different couplings in this order, which no Heisenberg model on a rigid lattice would give. One cause may be that the order strains the cell, so that the pairs' lengths differ from those listed by up to 0.05 Å. The couplings are therefore averaged for all but the magnons, and then add up to: Fe +92.3 meV. In the model, parallel spins lie 80 meV per spin above this order, with the structure held.", "Cooled in UppASD, the model ends in a spiral or canted state, 3.2 meV per spin below this order. That gain is 6.4% of the cooled state's energy. In that state the Fe–Fe pairs at 5.58 Å that are opposed in this order have a mean cosine of +0.05, and the Fe–Fe pairs at 5.58 Å that are parallel in this order have a mean cosine of +0.12.", "In a classical Monte Carlo (UppASD) the cooled state orders at 229 K, against 378 K in mean field. Since that state isn't the collinear order that was calculated, neither of its temperatures is given as a value. Couplings from small turns may not hold so far from the calculated order, so they suggest only that turning some spins would lower it.", "The response is on a k-mesh of 270 points, with a smearing of 0.1 eV.", "A metal's distant couplings converge slowly. In our test on 142 metals of up to 16 atoms, by the force theorem, a k-mesh 1.5 times as fine, with the couplings faded out by 36 Å, changed the mean-field temperature by a median 1%. It changed those stiffnesses and magnon speeds that we would give as values by a median 3%, and one in ten by over 14%, and it reversed the order's stability against small turns in 9 of the metals.", "The remaining notes are on the crystal's structure and ground state.", "In its magnetic order, a distortion shifts atoms by up to 0.03 Å, which is averaged out in the structure that is given."]}, "run_times": {"this_property": ["Our DFT code, r²SCAN single point (20 atoms, 48 k-points, spin-polarised, light settings): 13 s on 16 vCPUs (AMD EPYC).", "Our DFT code, r²SCAN single point with exchange couplings (20 atoms, 270 k-points, spin-polarised): 37 min on 16 vCPUs (Intel Xeon).", "UppASD, classical Heisenberg Monte Carlo temperature scan with the model's ground state and spin waves (4 spins and 1,230 couplings per cell, supercells of some thousands of spins): 10 min on 2 vCPUs (AMD EPYC).", "Together these used 10 vCPU-hours."]}}